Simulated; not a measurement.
{"formula": "BeZnSi2P4", "space_group": "I-4", "property": "point defect", "of": {"defect": "P vacancy"}, "method": {"name": "r²SCAN supercell at one k-point, searched from several starting structures in PBEsol, corrected for its size, and set against HSE06's band edges", "program": "VASP 6.6.1, with our DFT code for the band edges and the permittivity, and pydefect 0.10.1 for the correction", "known_error": "Seven anion vacancies' levels were 0.6 eV from measured ones on average; formation energies were 0.5 eV off for Schottky and Frenkel pairs, nearly all in halides, and a like calculation of neutral oxygen vacancies was 0.8 eV off."}, "notes": ["Charges from +3 to −3 were calculated, in a supercell of 48 atoms whose images lie 9.8 Å apart. There, at one mean-value k-point, away from Γ, VASP relaxed 19 defect structures with PBEsol, and then, with r²SCAN, the best at each charge that the defect held. A relaxation stops, often at its first step in the second functional, once it is predicted to gain under 4 meV more in the first or 8 meV in the second, and that gain is counted. One that runs out of steps may have up to 50 meV left. The size correction (after Kumagai and Oba) uses a static permittivity of 10.5 to 10.8 by axis.", "The remaining notes are on the crystal's structure and ground state.", "The gap in r²SCAN is typically 20 to 30% too narrow, by our tests."], "caution": "Some of these results are doubtful; see the notes after them.", "values": {"host_band_gap_eV": 1.97, "stable_charges": [1, 0, -1], "transition_levels": [{"charges": "+1/0", "above_valence_band_eV": 0.97, "below_conduction_band_eV": 1.0}, {"charges": "0/-1", "above_valence_band_eV": 1.4, "below_conduction_band_eV": 0.57}], "formation_energy_with_fermi_level_at_valence_band_top_eV": {"+1": 1.57, "0": 2.54, "-1": 3.94, "-2": 6.22, "-3": 8.63}, "formation_energy_with_fermi_level_in_mid_gap_eV": 2.54, "growth_for_these_energies": {"favours_the_defect": "most", "chemical_potentials_from_elements_at_0_K_eV": {"P": -0.81}, "in_equilibrium_with": ["the phases into which the crystal would decompose, in its place", "elemental Si", "elemental Zn", "solid ZnSiP₂ from the Materials Project"]}, "opposite_growth": {"chemical_potentials_from_elements_at_0_K_eV": {"P": 0.0}, "in_equilibrium_with": ["the phases into which the crystal would decompose, in its place", "elemental P"], "adds_to_formation_energy_eV": 0.81}, "unpaired_electrons": {"+1": 0, "0": 1, "-1": 0}, "capture_of_a_carrier": {"charge_before": 1, "captures": "electron", "zero_phonon_line_eV": 1.0, "relaxation_energy_eV": 0.25, "mean_phonon_energy_meV": 36, "huang_rhys_factor": null, "classical_barrier_to_nonradiative_capture_eV": 0.56, "emission_peak_if_radiative_eV": 0.75, "emission_width_at_300_K_eV": 0.29}}, "structure": {"cell": {"a": 5.242, "c": 10.356}, "sites": [["Be", "2a", 0, 0, 0], ["Zn", "2c", 0, 0.5, 0.25], ["Si", "2b", 0, 0, 0.5], ["Si", "2d", 0, 0.5, 0.75], ["P", "8g", 0.2372, 0.2519, 0.8803]], "relaxed_in": "r²SCAN", "starting_structure": "a calculated one from the Open Quantum Materials Database"}, "ground_state": {"method": "r²SCAN", "program": "our DFT code", "energy_above_hull_meV_per_atom": 10, "magnetic_order": "none"}, "notes_on_the_results": {"notes": ["Aligned by the mean electrostatic potential, HSE06's valence-band top lies 0.33 eV below r²SCAN's, and its conduction-band bottom 0.07 eV above r²SCAN's, whose gap is 1.58 eV with the supercell's settings. Unless it is said below, a deep level stays put while those edges move, so its depth changes by that edge's shift.", "At a charge of +1, its nearest Be (at first 2.20 Å away) moves about 0.45 Å outwards, its 2 nearest Si (at first 2.26 Å away) move about 0.15 Å inwards, and its nearest Zn (at first 2.34 Å away) moves about 0.2 Å outwards. At a charge of 0, with one unpaired electron and 54% of the atoms' spin on two Si, its nearest Be (at first 2.20 Å away) moves about 0.4 Å outwards, its 2 nearest Si (at first 2.26 Å away) move by up to 0.2 Å inwards, and its nearest Zn (at first 2.34 Å away) moves about 0.3 Å inwards. At a charge of −1, its nearest Be (at first 2.20 Å away) moves about 0.45 Å outwards, its 2 nearest Si (at first 2.26 Å away) move about 0.15 Å inwards, and its nearest Zn (at first 2.34 Å away) moves about 0.75 Å inwards.", "At a charge of −3 it or the atoms near it can rearrange, but the best such structure that was found misses being stable by 0.76 eV where it comes nearest: one Zn atom nearby moves 2.3 Å, into the empty site, and then has 1 Be at 2.21 Å and 2 Si at 2.32 to 2.37 Å.", "These energies put the crystal 10 meV per atom above its competing phases of other formulas, which is within the functional's error, so it is taken as level with them, which narrows the chemical potentials' range or fixes them.", "At a charge of +1 the defect can capture an electron from the conduction-band bottom, which frees 1.00 eV. The atoms then move, by 5.2 amu^½ Å in mass-weighted distance, and give 0.25 eV to phonons, so the emission peaks at 0.75 eV. Of that relaxation, 0.03 eV is the correction for the cell's size, mostly for the ions' polarisation beyond it. The motion and its forces are only those within the cell. By the forces that set off that motion, the phonons' mean energy is 36 meV, and so the Huang–Rhys factor is 7.1. That makes the band 0.22 eV wide at half its height in the cold, and 0.29 eV at 300 K. The two states' parabolas cross 0.56 eV up, which is the classical barrier to capture without light. Any error in HSE06's gap passes into these energies. Stiff modes rule the phonons' mean energy, and far softer ones the atoms' motion, so that Huang–Rhys factor can't be trusted. In our tests in GaN, this method's emission peaks were 0.15 to 0.9 eV too low.", "The size correction reaches 2.2 eV, so the energy at a charge of −3 is less sure. Only the nearest neighbours are listed, so longer bonds may be left out."]}, "run_times": {"this_property": ["Our DFT code, r²SCAN single point (8 atoms, 75 k-points): 6 s on 4 vCPUs (AMD EPYC).", "Our DFT code, HSE06 single point with band energies (8 atoms, 75 k-points, bands at 4 k-points): 61 s on 16 vCPUs (AMD EPYC).", "Our DFT code, r²SCAN single point with band energies (8 atoms, 128 k-points, bands at 4 k-points): 9 s on 4 vCPUs (AMD EPYC).", "Our DFT code, r²SCAN DFPT Γ-point phonons, permittivity and Born charges with their ground state (8 atoms, 5×5×5 k-mesh, further k-points of its own for the field's response): 15 s on 16 vCPUs (AMD EPYC).", "pydefect, finite-size charge corrections, 21 runs: 2 to 3 s each on 4 vCPUs (AMD EPYC), summing to 47 s.", "Its runs, timed or not, include those on the perfect crystal, and any on an element, but not those behind its hull of competing phases."]}}